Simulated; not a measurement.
{"formula": "Gd3Mg3InGa2", "space_group": "P-62m", "property": "orbital make-up of the electronic states", "method": {"name": "r²SCAN, with Löwdin's projections of the states", "program": "our DFT code", "known_error": "In our tests on 61 crystals, our DFT code and VASP agreed within 0.05 eV on a centre and 1 point on a share nine times in ten, but another choice of orbitals often changes a share by 10 to 60% of itself, and typically moves a centre by 0.1 eV, or by 0.3 for an early metal's d and 0.7 for a metal's p."}, "notes": ["Our DFT code projects the states on free atoms' orbitals, made orthogonal by Löwdin's method, and our own script averages over energy, so counts and shares are approximate.", "A shell's centre is the mean energy of the middle 80% of its filled states, over all its element's atoms, and its marks are the means around their 10% and 90% points. Its count includes its share of the bonds, so a formally empty shell has one too.", "r²SCAN puts Gd's filled 4f states about 3 eV too high, and its empty ones too low.", "Energies are from the Fermi level, and states are counted down to −12 eV, or −17 for Gd 5d, In 5s, In 5p, Ga 4s and Ga 4p. A shell may have gaps between its marks, so its centre is a mean and needn't be a level. Weight in a distant band can pull a mark far out, and the centre too.", "Densities of states are of both spins, and are converged to about 5%, except beside narrow peaks and in dips. Those at the Fermi level are averaged over about 0.1 eV, so beside a steep edge they take in its tail.", "The rest of the states lies in shells that aren't named, such as most elements' outer s, or in no orbital, as between the atoms. Most metals' empty p shells aren't projected on, so their neighbours' counts and shares take in part of that weight.", "The d shell of Gd is wide enough to take in part of the neighbours' states, so its weight in the filled states and at the Fermi level can be too high.", "These states are calculated without spin–orbit coupling, which would split Gd 4f and In 5p.", "The remaining notes are on the crystal's structure and ground state.", "r²SCAN can choose the wrong magnetic order in a metal."], "values": {"filled_shells": {"Gd 5d": {"electrons_per_atom": 2.2, "centre_eV": -1.88, "lower_mark_eV": -5.5, "upper_mark_eV": -0.6}, "Gd 4f": {"electrons_per_atom": 7.0, "centre_eV": -5.73, "lower_mark_eV": -5.8, "upper_mark_eV": -5.7}, "In 5s": {"electrons_per_atom": 1.4, "centre_eV": -6.21, "lower_mark_eV": -7.6, "upper_mark_eV": -2.9}, "In 5p": {"electrons_per_atom": 3.3, "centre_eV": -2.21, "lower_mark_eV": -4.3, "upper_mark_eV": -0.8}, "Ga 4s": {"electrons_per_atom": 1.3, "centre_eV": -6.25, "lower_mark_eV": -7.2, "upper_mark_eV": -3.8}, "Ga 4p": {"electrons_per_atom": 2.9, "centre_eV": -1.66, "lower_mark_eV": -3.6, "upper_mark_eV": -0.6}}, "states_at_the_fermi_level_per_eV_per_atom": 0.12, "mean_states_per_eV_per_atom_in_ranges_from_the_fermi_level": {"−1.5 to 0 eV": 0.64, "−0.3 to 0 eV": 0.13, "0 to 0.3 eV": 0.23, "0 to 1.5 eV": 1.78}, "shares_at_the_fermi_level_percent": {"Gd 5d": 59, "Ga 4p": 21, "In 5p": 7, "Gd 4f": 3, "the rest": 9}, "states_at_the_fermi_level_per_eV_per_atom_of_its_element": {"Gd 5d": 0.21, "Gd 4f": 0.011, "In 5s": 0.002, "In 5p": 0.074, "Ga 4s": 0.002, "Ga 4p": 0.11}}, "structure": {"cell": {"a": 7.37, "c": 4.569}, "sites": [["Gd", "3f", 0.4369, 0, 0], ["Mg", "3g", 0.7512, 0, 0.5], ["In", "1a", 0, 0, 0], ["Ga", "2d", "1/3", "2/3", 0.5]], "relaxed_in": "r²SCAN", "starting_structure": "a calculated one from the Open Quantum Materials Database"}, "ground_state": {"method": "r²SCAN", "program": "our DFT code", "energy_above_hull_meV_per_atom": 0, "magnetic_order": "antiferromagnetic"}, "notes_on_the_results": {"notes": ["Within 1.5 eV of the Fermi level the density of states, per eV and atom and averaged over about 0.1 eV, is highest (7.48) at +1.40 eV. Within 1.5 eV of the Fermi level it is lowest (0.11) at −0.05 eV."]}, "run_times": {"this_property": ["Our DFT code, r²SCAN single point with density of states (18 atoms, 120 k-points, 810-point k-mesh for the density of states, spin-polarised): 4.2 min on 16 vCPUs (Intel Xeon)."]}}